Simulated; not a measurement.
{"formula": "BaAgBi2", "space_group": "P4/nmm", "property": "electric field gradients and quadrupole couplings", "method": {"name": "r²SCAN+rVV10", "program": "dft", "known_error": "In our tests on 74 crystals, 83 quadrupole couplings of various elements lay typically 10% from the measured ones, and within 25% four times in five, though small ones can be far off."}, "notes": ["The gradients are for atoms at rest. Vzz is the tensor's principal value of largest size. A coupling is the size of eQVzz/h, for the isotope's tabulated quadrupole moment Q (Stone, IAEA, INDC(NDS)-0833, 2021, and for Bi arXiv:2503.19488). A site's number counts its element's sites in the structure's order. The gradients are calculated with harder PAW data than usual, which can change the gradients at elements other than Bi by about a tenth.", "Spin–orbit coupling is left out, which can move the gradients at and beside Bi. In our tests it moved some heavy elements' by next to nothing, and Bi's in Bi₂Se₃ by over half."], "caution": "Some of these results are doubtful; see the notes after them.", "values": {"sites": {"Ba": {"Vzz_1e21_V_per_m2": null}, "Ag": {"Vzz_1e21_V_per_m2": 1.38, "asymmetry": 0.0}, "Bi1": {"Vzz_1e21_V_per_m2": -98.5, "asymmetry": 0.0, "Vzz_axis": "along c", "isotope": "209Bi", "quadrupole_coupling_size_MHz": 1005, "highest_NQR_line_MHz": 168}, "Bi2": {"Vzz_1e21_V_per_m2": 33.2, "asymmetry": 0.0, "Vzz_axis": "along c", "isotope": "209Bi", "quadrupole_coupling_size_MHz": 339, "highest_NQR_line_MHz": 56.5}}}, "structure": {"origin_choice": 2, "cell": {"a": 4.754, "c": 11.332}, "sites": [["Ba", "2c", 0.25, 0.25, 0.2472], ["Ag", "2a", 0.75, 0.25, 0], ["Bi", "2b", 0.75, 0.25, 0.5], ["Bi", "2c", 0.25, 0.25, 0.8552]], "relaxed_in": "r²SCAN+rVV10", "starting_structure": "a calculated one from the Alexandria database"}, "ground_state": {"method": "r²SCAN+rVV10", "program": "dft", "energy_above_hull_meV_per_atom": 80, "magnetic_order": "none"}, "notes_on_the_results": {"notes": ["In 10²¹ V/m², Vzz comes out as +0.21 (asymmetry 0.00) at Ba. That isn't given as a value, since it changes much with the k-points.", "By Löwdin's projections, Bi1's p orbital along the axis of Vzz holds 1.38 electrons, and the two across it 0.96 each on average; Bi2's p orbital along the axis of Vzz holds 1.18 electrons, and the two across it 1.28 each on average. These counts move charge from anions to cations, so they compare only between sites with like neighbours, and to about 0.03 electron. In our tests such counts followed large changes of a gradient, but not always those of about 10%.", "At Ag, a coarser mesh of k-points may change the gradient by up to a quarter, or by 0.04 × 10²¹ V/m² where it is small."]}, "run_times": {"this_property": ["r²SCAN+rVV10 single point with electric field gradients, 2 runs (8 atoms, 800 eV cutoff): 31 s (726 k-points) and 48 s (1,440 k-points) on 16 vCPUs (AMD EPYC).", "r²SCAN+rVV10 single point (8 atoms, 384 k-points): 36 s on 4 vCPUs (AMD EPYC).", "Together these used 23 vCPU-minutes."]}}